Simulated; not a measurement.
{"material": "amorphous SiO₂/largely crystalline HfO₂ with an oxide layer of 50% Li and 50% Nb", "family": "dipole layers between amorphous silica and largely crystalline hafnia", "design": {"dopant": "Li", "codopant": "Nb", "share": 50}, "added_cations_1e14_per_cm2": {"Li": 3.63, "Nb": 3.63}, "method": "Learned potentials made this structure. NEP89 quenched the two films, and PET-MAD relaxed them, and then, with every mass set to 25 u, melted the middle of the stack at 5000 K, held it at 3200 K for 4.5 ps, cooled it to 1400 K in 9 ps and then to 100 K, and relaxed it. r²SCAN at 500 eV (PAW, Γ point, dipole correction) then relaxed it for up to 12 steps, towards 0.12 eV/Å. Atoms tagged 0 stayed where the potentials put them, and those tagged 2 moved as one body. The undoped stacks' and crystalline oxides' values were calculated beforehand in the DFT code, with the same PAW files. A threshold shift is the vacuum step of a blank, which is the same stack with a layer of HfO₂, less this stack's.", "check_against_measurements": "This method missed its check: for six elements, differences between mean shifts were 0.32 V off, where 0.25 was allowed and predicting no change gives 0.44. That supports a large change's direction, and not its size. The other quantities are unchecked. No measured shift was compared for Li. No measured shift was compared for Nb.", "limits": "There is no silicon channel, gate metal or fixed charge, and the layer was put at the interface by hand. The potentials have no explicit long-range electrostatics. PET-MAD's energies favour large dipoles more than r²SCAN's do, so it probably exaggerates differences between layers. The slab's free faces can set its gap. The melt's height is fixed by an assumed volume for each oxide, which the added thickness mostly repeats.", "note": "This is one small glass. Its step scatters from glass to glass by 0.6 to 1.2 V, depending on the layer, so only the mean of many is a prediction. A state's shares are as the DFT code divides it among the atoms, and another division would give other shares.", "zero_of_the_shifts": "The blank only adds HfO₂ to HfO₂, which should shift nothing, yet its vacuum step lies 0.26 ± 0.05 V from that of the stack with no layer, for an unknown cause. So the zero of these shifts is unsure by about that much, and those from the blank were mostly more negative than the measured ones.", "threshold_shift_of_all_cells_V": {"mean": -0.575, "standard_error": 0.079, "cells": 125, "mean_from_the_stack_with_no_layer": -0.315}, "r2SCAN": {"vacuum_step_hafnia_less_silica_eV": -0.951, "slab_gap_eV": 3.582, "highest_filled_state_shares": {"O": 0.95, "Si": 0.0, "Hf": 0.04, "Li": 0.0, "Nb": 0.01}, "lowest_empty_state_shares": {"O": 0.32, "Si": 0.01, "Hf": 0.11, "Li": 0.01, "Nb": 0.55}, "threshold_shift_V": -0.955, "largest_force_left_eV_per_angstrom": 0.099, "dopants": {"Li": {"effective_coordination_number": 2.99, "oxygen_bond_angstrom": 1.952, "share_of_its_oxygens_on_Si": 0.64, "share_of_its_oxygens_on_Hf": 0.36}, "Nb": {"effective_coordination_number": 4.14, "oxygen_bond_angstrom": 1.88, "share_of_its_oxygens_on_Si": 0.39, "share_of_its_oxygens_on_Hf": 0.56}}, "Si_O_Si_bridges": 43, "oxygens_on_one_Si": 10, "O_O_bonds": 0}, "structure_from_the_learned_potentials": {"cell_angstrom": [10.5, 10.5, 29.0], "elements": "O O O O O Si O Si O O O O Si O Si O Si O Si O O O O Si O Si Si Si O Si O O O Si O Si Si O Si Si O O Si O O Si O Si O O O O O O O Si Si O O O O Si O O O O O O Si O O Si O Hf O O O O Hf Hf O O Hf O O Hf O O Hf O Hf O O O O O Hf O Hf O O O O O O O Hf O O O Hf Hf Hf O O Hf O Hf Hf O O O Hf Hf Hf O O O O O O Hf Hf Hf O O Hf O O O O O O Hf Li O Nb O Nb O O Li O O Li O O O Nb Li O O Nb O", "tags": "00010111010101100110000000010110111000000010110111001100010111111011110112222121121122112121222212112222122121122112121222111122211211121111121211111111111111111111", "positions_angstrom": [[1.98, 3.914, 8.257], [7.871, 2.614, 8.375], [5.545, 5.747, 6.879], [5.107, 7.881, 10.602], [4.013, 0.08, 6.299], [2.091, 0.886, 12.588], [3.642, 4.58, 11.053], [1.837, 3.508, 14.08], [9.98, 6.447, 5.497], [7.414, 5.298, 12.819], [4.756, 4.007, 8.646], [3.114, 9.391, 10.58], [0.583, 4.335, 8.986], [7.248, 9.388, 10.192], [3.757, 8.206, 11.441], [0.914, 9.46, 9.236], [7.845, 2.907, 6.76], [1.426, 2.218, 13.201], [2.119, 10.381, 9.826], [8.814, 4.104, 6.238], [8.344, 1.584, 5.924], [6.611, 7.559, 8.556], [1.002, 4.284, 5.843], [5.262, 9.753, 6.915], [1.362, 9.98, 6.722], [8.335, 0.04, 6.447], [10.143, 5.045, 6.337], [7.746, 0.037, 11.312], [5.351, 8.254, 6.291], [8.713, 5.574, 13.817], [5.675, 2.602, 13.453], [2.798, 0.661, 8.55], [7.095, 7.251, 17.55], [10.177, 6.222, 11.252], [1.506, 10.104, 13.423], [9.176, 7.733, 6.135], [5.084, 4.227, 7.077], [10.095, 8.07, 7.432], [2.203, 3.553, 6.669], [0.196, 9.522, 7.788], [6.27, 3.27, 6.509], [4.989, 9.603, 8.502], [5.193, 1.674, 12.177], [9.394, 0.018, 7.702], [8.579, 1.098, 10.384], [4.91, 4.038, 10.244], [2.123, 1.965, 6.364], [3.217, 5.542, 12.301], [6.335, 0.57, 11.935], [6.151, 5.039, 10.534], [6.756, 10.362, 6.786], [8.835, 9.25, 5.518], [8.34, 6.813, 14.799], [4.212, 8.688, 12.905], [10.26, 2.956, 9.159], [2.582, 0.539, 6.951], [6.294, 7.138, 7.008], [10.421, 7.762, 11.139], [7.734, 7.048, 6.328], [2.757, 6.938, 11.567], [8.283, 3.56, 10.891], [7.59, 4.988, 11.211], [8.608, 6.098, 10.61], [2.039, 4.755, 13.082], [1.581, 0.835, 11.021], [10.331, 5.324, 7.94], [5.188, 2.546, 10.81], [0.604, 5.154, 10.398], [8.774, 2.542, 9.717], [3.729, 1.074, 12.551], [3.7, 4.014, 6.26], [5.939, 8.687, 9.5], [1.395, 0.477, 16.377], [1.969, 7.332, 21.975], [5.466, 0.649, 23.503], [0.218, 0.963, 21.677], [5.465, 3.456, 23.441], [1.962, 7.736, 19.754], [8.969, 2.082, 21.97], [5.222, 1.072, 18.22], [0.202, 2.523, 17.88], [1.966, 0.65, 23.498], [3.658, 3.766, 19.307], [5.751, 9.744, 18.915], [5.47, 8.709, 23.449], [5.47, 7.333, 21.98], [5.433, 1.428, 16.202], [3.33, 10.427, 18.683], [3.719, 9.998, 23.074], [3.761, 7.443, 17.788], [0.22, 10.0, 23.073], [2.125, 7.367, 14.904], [3.718, 0.964, 21.683], [8.969, 5.897, 23.5], [5.464, 5.896, 23.503], [7.222, 8.741, 21.498], [1.883, 1.241, 18.106], [0.218, 6.216, 21.681], [9.079, 1.062, 18.049], [5.5, 7.395, 19.855], [1.967, 5.896, 23.496], [3.718, 6.216, 21.68], [1.965, 3.456, 23.436], [7.218, 6.217, 21.688], [3.453, 5.01, 17.559], [3.712, 3.486, 21.486], [0.216, 4.745, 23.065], [9.812, 9.109, 15.325], [0.218, 8.736, 21.495], [8.88, 4.81, 19.829], [0.091, 3.942, 19.423], [3.714, 4.746, 23.067], [5.467, 2.082, 21.974], [9.062, 2.226, 19.812], [1.924, 5.022, 19.614], [7.22, 9.999, 23.079], [5.271, 2.316, 19.836], [1.967, 2.081, 21.967], [7.215, 8.352, 19.236], [1.972, 8.707, 23.444], [8.967, 3.458, 23.439], [0.213, 3.487, 21.482], [1.88, 6.243, 17.982], [1.378, 9.328, 15.359], [0.152, 8.675, 19.224], [8.587, 9.47, 17.941], [7.216, 3.49, 21.488], [7.218, 0.967, 21.689], [8.97, 8.708, 23.452], [7.154, 9.413, 15.354], [3.253, 3.12, 14.831], [7.216, 4.747, 23.072], [7.376, 3.606, 19.317], [3.912, 8.647, 19.352], [9.026, 7.676, 19.854], [8.973, 0.65, 23.5], [5.258, 6.032, 17.343], [1.989, 2.441, 19.841], [8.286, 3.924, 17.5], [0.292, 0.109, 18.953], [9.972, 5.722, 12.816], [3.727, 8.74, 21.493], [0.791, 7.988, 17.457], [8.97, 7.336, 21.98], [10.439, 9.236, 12.231], [9.124, 1.753, 16.124], [8.262, 8.306, 16.069], [3.493, 9.426, 15.472], [3.894, 7.861, 14.607], [8.696, 9.96, 12.425], [4.32, 5.958, 13.379], [8.781, 8.034, 10.195], [5.657, 4.694, 18.895], [7.167, 1.636, 18.282], [5.931, 5.752, 14.2], [3.6, 2.386, 17.806], [5.701, 4.472, 15.92], [0.281, 5.07, 17.59], [9.669, 3.561, 16.293], [8.577, 10.367, 14.248], [5.292, 7.037, 15.556], [0.818, 3.764, 15.264], [5.038, 2.905, 15.217], [8.779, 4.288, 14.772]]}, "structure_after_r2SCAN": {"cell_angstrom": [10.5, 10.5, 29.0], "elements": "O O O O O Si O Si O O O O Si O Si O Si O Si O O O O Si O Si Si Si O Si O O O Si O Si Si O Si Si O O Si O O Si O Si O O O O O O O Si Si O O O O Si O O O O O O Si O O Si O Hf O O O O Hf Hf O O Hf O O Hf O O Hf O Hf O O O O O Hf O Hf O O O O O O O Hf O O O Hf Hf Hf O O Hf O Hf Hf O O O Hf Hf Hf O O O O O O Hf Hf Hf O O Hf O O O O O O Hf Li O Nb O Nb O O Li O O Li O O O Nb Li O O Nb O", "tags": "00010111010101100110000000010110111000000010110111001100010111111011110112222121121122112121222212112222122121122112121222111122211211121111121211111111111111111111", "positions_angstrom": [[1.98, 3.914, 8.257], [7.871, 2.614, 8.375], [5.545, 5.747, 6.879], [5.087, 7.842, 10.56], [4.013, 0.08, 6.299], [2.144, 0.838, 12.58], [3.711, 4.668, 10.983], [1.98, 3.471, 14.003], [9.98, 6.447, 5.497], [7.517, 5.326, 12.741], [4.756, 4.007, 8.646], [3.125, 9.395, 10.564], [0.583, 4.335, 8.986], [7.256, 9.35, 10.2], [3.768, 8.213, 11.422], [0.914, 9.46, 9.236], [7.845, 2.907, 6.76], [1.462, 2.152, 13.235], [2.117, 10.383, 9.823], [8.814, 4.104, 6.238], [8.344, 1.584, 5.924], [6.611, 7.559, 8.556], [1.002, 4.284, 5.843], [5.262, 9.753, 6.915], [1.362, 9.98, 6.722], [8.335, 0.04, 6.447], [10.143, 5.045, 6.337], [7.775, 0.016, 11.295], [5.351, 8.254, 6.291], [8.837, 5.598, 13.708], [5.741, 2.627, 13.384], [2.798, 0.661, 8.55], [7.395, 7.314, 17.401], [10.233, 6.266, 11.153], [1.617, 10.017, 13.369], [9.176, 7.733, 6.135], [5.084, 4.227, 7.077], [10.095, 8.07, 7.432], [2.203, 3.553, 6.669], [0.196, 9.522, 7.788], [6.27, 3.27, 6.509], [4.989, 9.603, 8.502], [5.231, 1.673, 12.141], [9.394, 0.018, 7.702], [8.598, 1.055, 10.334], [4.962, 4.049, 10.223], [2.123, 1.965, 6.364], [3.276, 5.567, 12.257], [6.358, 0.561, 11.888], [6.229, 5.021, 10.479], [6.756, 10.362, 6.786], [8.835, 9.25, 5.518], [8.496, 6.843, 14.672], [4.294, 8.699, 12.858], [10.26, 2.956, 9.159], [2.582, 0.539, 6.951], [6.294, 7.138, 7.008], [10.398, 7.812, 11.014], [7.734, 7.048, 6.328], [2.743, 6.971, 11.597], [8.322, 3.512, 10.901], [7.666, 4.965, 11.147], [8.678, 6.054, 10.503], [2.141, 4.689, 12.977], [1.602, 0.842, 11.019], [10.331, 5.324, 7.94], [5.197, 2.552, 10.782], [0.682, 5.181, 10.364], [8.786, 2.512, 9.705], [3.777, 1.07, 12.52], [3.7, 4.014, 6.26], [5.936, 8.682, 9.497], [1.581, 0.484, 16.257], [2.318, 7.412, 21.767], [5.815, 0.729, 23.295], [0.567, 1.043, 21.468], [5.814, 3.536, 23.232], [2.295, 7.816, 19.535], [9.318, 2.162, 21.762], [5.569, 1.124, 18.042], [0.503, 2.615, 17.679], [2.315, 0.73, 23.29], [3.993, 3.851, 19.092], [6.076, 9.807, 18.742], [5.819, 8.789, 23.241], [5.818, 7.413, 21.771], [5.768, 1.406, 16.031], [3.658, 10.513, 18.469], [4.068, 10.078, 22.866], [4.12, 7.512, 17.587], [0.569, 10.08, 22.864], [2.398, 7.258, 15.017], [4.067, 1.044, 21.474], [9.318, 5.977, 23.292], [5.813, 5.976, 23.294], [7.571, 8.821, 21.289], [2.216, 1.328, 17.896], [0.567, 6.296, 21.472], [9.418, 1.102, 17.88], [5.83, 7.472, 19.662], [2.316, 5.976, 23.288], [4.067, 6.296, 21.472], [2.314, 3.536, 23.227], [7.567, 6.297, 21.479], [3.776, 5.081, 17.349], [4.061, 3.566, 21.277], [0.565, 4.825, 22.857], [10.013, 9.132, 15.185], [0.567, 8.816, 21.286], [9.216, 4.871, 19.642], [0.434, 4.037, 19.226], [4.063, 4.826, 22.858], [5.816, 2.162, 21.765], [9.4, 2.302, 19.616], [2.278, 5.113, 19.386], [7.568, 10.079, 22.87], [5.596, 2.387, 19.632], [2.316, 2.161, 21.759], [7.553, 8.427, 19.07], [2.32, 8.787, 23.236], [9.316, 3.538, 23.231], [0.562, 3.567, 21.274], [2.206, 6.319, 17.721], [1.58, 9.258, 15.364], [0.49, 8.769, 19.06], [8.895, 9.543, 17.789], [7.565, 3.57, 21.279], [7.567, 1.047, 21.481], [9.319, 8.788, 23.244], [7.35, 9.51, 15.232], [3.378, 3.063, 14.747], [7.565, 4.827, 22.863], [7.708, 3.67, 19.129], [4.246, 8.723, 19.142], [9.373, 7.747, 19.659], [9.322, 0.73, 23.292], [5.592, 6.085, 17.173], [2.34, 2.518, 19.62], [8.513, 4.07, 17.306], [0.641, 0.194, 18.815], [10.088, 5.787, 12.716], [4.076, 8.82, 21.285], [1.152, 8.157, 17.259], [9.318, 7.416, 21.772], [10.447, 9.197, 12.242], [9.373, 1.802, 15.965], [8.449, 8.362, 15.891], [3.689, 9.432, 15.374], [4.118, 7.843, 14.56], [8.739, 9.985, 12.416], [4.403, 5.978, 13.315], [8.757, 7.989, 10.06], [5.967, 4.765, 18.732], [7.511, 1.689, 18.123], [6.048, 5.696, 14.049], [3.955, 2.476, 17.545], [5.918, 4.475, 15.77], [0.561, 5.198, 17.432], [9.885, 3.618, 16.13], [8.789, 10.559, 14.211], [5.632, 7.071, 15.372], [1.031, 3.91, 15.189], [5.173, 2.902, 15.169], [8.96, 4.28, 14.601]]}, "run_times": ["melt and quench of 2 cells with the learned potential PET-MAD, 64 runs (164 atoms): 2,127 to 5,883 s each on 4 vCPUs (AMD EPYC, Intel Xeon).", "r²SCAN relaxation, 125 runs (164 atoms): 100 to 627 s each on 16 vCPUs (AMD EPYC, Intel Xeon).", "HSE06 single point, 4 runs (164 atoms): 667 to 823 s each on 16 vCPUs (AMD EPYC, Intel Xeon)."]}